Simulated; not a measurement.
{"formula": "Pd2Au5Ga", "space_group": "Pbam", "property": "electric field gradients and quadrupole couplings", "method": {"name": "r²SCAN", "program": "our DFT code", "known_error": "These runs use's own PAW data, which differ from the ground state's."}, "notes": ["The gradients are for atoms at rest. Vzz is the tensor's principal value of largest size. A coupling is the size of eQVzz/h, for the isotope's tabulated quadrupole moment Q (Stone, IAEA, INDC(NDS)-0833, 2021). A site's number counts its element's sites in the structure's order.", "Spin–orbit coupling is left out, which can move the gradients at and beside Au. In our tests it moved some heavy elements' by next to nothing, and Bi's in Bi₂Se₃ by over half."], "caution": "Some of these results are doubtful; see the notes after them.", "structure": {"cell": {"a": 5.698, "b": 11.316, "c": 4.119}, "sites": [["Pd", "4g", 0.187, 0.3982, 0], ["Au", "2b", 0, 0, 0.5], ["Au", "4g", 0.1881, 0.1385, 0], ["Au", "4h", 0.0504, 0.7411, 0.5], ["Ga", "2d", 0, 0.5, 0.5]], "relaxed_in": "r²SCAN", "starting_structure": "a calculated one from the Alexandria database"}, "values": {"sites": {"Pd": {"Vzz_1e21_V_per_m2": 4.65, "asymmetry": 0.88, "isotope": "105Pd", "quadrupole_coupling_size_MHz": 74.3, "highest_NQR_line_MHz": 20.0}, "Au1": {"Vzz_1e21_V_per_m2": 12.0, "asymmetry": 0.52, "Vzz_axis": "along a (towards a neighbouring Ga)", "isotope": "197Au", "quadrupole_coupling_size_MHz": 159, "highest_NQR_line_MHz": 83.2}, "Au2": {"Vzz_1e21_V_per_m2": -2.2, "asymmetry": 0.24, "Vzz_axis": "at 51° to its shortest bond (to Au)", "isotope": "197Au", "quadrupole_coupling_size_MHz": 29.1, "highest_NQR_line_MHz": 14.7}, "Au3": {"Vzz_1e21_V_per_m2": 8.02, "asymmetry": 0.26, "Vzz_axis": "towards a neighbouring Ga", "isotope": "197Au", "quadrupole_coupling_size_MHz": 106, "highest_NQR_line_MHz": 53.7}, "Ga": {"Vzz_1e21_V_per_m2": 7.38, "asymmetry": 0.44, "isotope": "69Ga", "quadrupole_coupling_size_MHz": 30.5, "highest_NQR_line_MHz": 15.7}}}, "ground_state": {"method": "r²SCAN", "program": "our DFT code", "energy_above_hull_meV_per_atom": 36, "magnetic_order": "none"}, "notes_on_the_results": {"notes": ["At Au2, a coarser mesh of k-points changes the gradient by 18%.", "By Löwdin's projections in our DFT code, Au1's d orbitals hold 9.72 electrons, and dxy + dx²−y² − (dxz + dyz)/2 − dz² is +0.04, with z along the axis of Vzz; Au2's d orbitals hold 9.74 electrons, and dxy + dx²−y² − (dxz + dyz)/2 − dz² is −0.01, with z along the axis of Vzz; Au3's d orbitals hold 9.74 electrons, and dxy + dx²−y² − (dxz + dyz)/2 − dz² is +0.02, with z along the axis of Vzz. These counts move charge from anions to cations, so they compare only between sites with like neighbours, and to about 0.03 electron. A positive imbalance makes Vzz more positive, but uneven p orbitals, which aren't counted, often outweigh it.", "The gradient at Pd is what is left of large parts that cancel. In our repeats of gradients over 0.3 × 10²¹ V/m² that passed our other checks, our DFT code's and VASP's sizes differed by over a quarter at 3 of 36 sites of Pd.", "The gradient at Au1, Au2 and Au3 is less sure than the known error says. Those of linear gold(I) were 11 to 38% too small, and those of square-planar gold(III) up to 1.9 mm/s off, most of all where the measured one is near zero.", "At Pd and Ga, a coarser mesh of k-points may change the gradient by up to a quarter, or by 0.04 × 10²¹ V/m² where it is small.", "Where the asymmetry is near 1, Vzz's sign and axis say little."]}, "run_times": {"this_property": ["Our DFT code, r²SCAN single point with electric field gradients (16 atoms, 704 k-points): 2.1 min on 4 vCPUs (Intel Xeon).", "Our DFT code, r²SCAN single point with electric field gradients on a coarser k-mesh as a check (16 atoms, 324 k-points): 66 s on 4 vCPUs (Intel Xeon).", "Our DFT code, r²SCAN single point (16 atoms, 324 k-points): 36 s on 16 vCPUs (Intel Xeon).", "Together these used 22 vCPU-minutes."]}}